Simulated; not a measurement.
{"formula": "Ba2GaSnS5", "space_group": "Cmc2_1", "property": "electric field gradients and quadrupole couplings", "method": {"name": "r²SCAN+rVV10", "program": "dft", "known_error": "In our tests on 74 crystals, 83 quadrupole couplings of various elements lay typically 10% from the measured ones, and within 25% four times in five, though small ones can be far off."}, "notes": ["The gradients are for atoms at rest. Vzz is the tensor's principal value of largest size. A coupling is the size of eQVzz/h, for the isotope's tabulated quadrupole moment Q (Stone, IAEA, INDC(NDS)-0833, 2021). A site's number counts its element's sites in the structure's order.", "Spin–orbit coupling is left out, which can move the gradients at and beside Sn. In our tests it moved some heavy elements' by next to nothing, and Bi's in Bi₂Se₃ by over half."], "caution": "Some of these results are doubtful; see the notes after them.", "structure": {"cell": {"a": 4.093, "b": 18.176, "c": 12.395}, "sites": [["Ba", "4a", 0, 0.1146, 0], ["Ba", "4a", 0, 0.1261, 0.374], ["Ga", "4a", 0, 0.4374, 0.2454], ["Sn", "4a", 0, 0.214, 0.6607], ["S", "4a", 0, 0.0472, 0.6485], ["S", "4a", 0, 0.288, 0.0226], ["S", "4a", 0, 0.3149, 0.3052], ["S", "4a", 0, 0.3507, 0.6847], ["S", "4a", 0, 0.4987, 0.4018]], "relaxed_in": "r²SCAN+rVV10", "starting_structure": "a calculated one from the Alexandria database"}, "values": {"sites": {"Ba1": {"Vzz_1e21_V_per_m2": -8.64, "asymmetry": 0.44, "isotope": "137Ba", "quadrupole_coupling_size_MHz": 49.3, "highest_NQR_line_MHz": 25.4}, "Ba2": {"Vzz_1e21_V_per_m2": -5.18, "asymmetry": 0.55, "isotope": "137Ba", "quadrupole_coupling_size_MHz": 29.6, "highest_NQR_line_MHz": 15.5}, "Ga": {"Vzz_1e21_V_per_m2": -4.92, "asymmetry": 0.48, "Vzz_axis": "towards a neighbouring S", "isotope": "69Ga", "quadrupole_coupling_size_MHz": 20.3, "highest_NQR_line_MHz": 10.5}, "Sn": {"Vzz_1e21_V_per_m2": -6.98, "asymmetry": 0.43}, "S1": {"Vzz_1e21_V_per_m2": 11.3, "asymmetry": 0.3, "isotope": "33S", "quadrupole_coupling_size_MHz": 18.9, "highest_NQR_line_MHz": 9.58}, "S2": {"Vzz_1e21_V_per_m2": 10.4, "asymmetry": 0.72, "isotope": "33S", "quadrupole_coupling_size_MHz": 17.5, "highest_NQR_line_MHz": 9.5}, "S3": {"Vzz_1e21_V_per_m2": -5.69, "asymmetry": 0.22, "isotope": "33S", "quadrupole_coupling_size_MHz": 9.54, "highest_NQR_line_MHz": 4.81}, "S4": {"Vzz_1e21_V_per_m2": 11.0, "asymmetry": 0.18, "isotope": "33S", "quadrupole_coupling_size_MHz": 18.4, "highest_NQR_line_MHz": 9.27}, "S5": {"Vzz_1e21_V_per_m2": 10.4, "asymmetry": 0.07, "isotope": "33S", "quadrupole_coupling_size_MHz": 17.4, "highest_NQR_line_MHz": 8.72}}}, "ground_state": {"method": "r²SCAN+rVV10", "program": "dft", "energy_above_hull_meV_per_atom": 65, "magnetic_order": "none"}, "notes_on_the_results": {"notes": ["By Löwdin's projections, Ga's p orbital along the axis of Vzz holds 0.57 electrons, and the two across it 0.55 each on average. These counts move charge from anions to cations, so they compare only between sites with like neighbours, and to about 0.03 electron. In our tests an imbalance of under 0.2 electron followed the gradient poorly.", "At Ba1, Ba2, Sn, S1, S2, S3, S4 and S5, a coarser mesh of k-points may change the gradient by up to a quarter, or by 0.04 × 10²¹ V/m² where it is small."]}, "run_times": {"this_property": ["r²SCAN+rVV10 single point with electric field gradients, 2 runs (18 atoms): 26 s (192 k-points) and 48 s (540 k-points) on 16 vCPUs (AMD EPYC).", "r²SCAN+rVV10 single point (18 atoms, 192 k-points): 43 s on 16 vCPUs (AMD EPYC).", "Together these used 31 vCPU-minutes."]}}